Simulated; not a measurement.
{"formula": "CdSeO3", "space_group": "Pnma", "property": "large polarons", "method": {"name": "r²SCAN, by Fröhlich's model and Feynman's solution of it, from the band masses, the Born charges and the vibrations at Γ", "program": "dft", "known_error": "In our tests on six simple semiconductors and halides, the electrons' coupling lay within 20% of the value that follows from measurements in five (listed by Devreese, arXiv:cond-mat/0004497) and was half of it in CuCl (whose measured phonon we took from memory), and holes, edges of d or f bands and compounds of Pb, Bi or Po weren't tested."}, "notes": ["Spin–orbit coupling is left out. Where an edge is made of the levels of Se, other than s levels, it can change that carrier's mass severalfold, and the other values change with the mass.", "Masses are in electron masses, at the polar phonons' energy from each band edge, and α is the Fröhlich coupling. The model leaves out short-range forces, which can trap a carrier whatever its α.", "Here k is in the reciprocal vectors of the cell that is given.", "The remaining notes are on the crystal's structure and ground state.", "The gap in r²SCAN is typically 20 to 30% too narrow, by our tests."], "structure": {"cell": {"a": 6.325, "b": 8.119, "c": 5.306}, "sites": [["Cd", "4a", 0, 0, 0], ["Se", "4c", 0.0293, 0.25, 0.4831], ["O", "4c", 0.0893, 0.25, 0.7971], ["O", "8d", 0.175, 0.0872, 0.3693]], "relaxed_in": "r²SCAN", "starting_structure": "a measured one from the Crystallography Open Database"}, "values": {"electron_frohlich_coupling": 2.62, "electron_polaron_binding_meV": 120, "electron_polaron_mass_m_e": 1.4, "hole_frohlich_coupling": 4.94, "hole_polaron_binding_meV": 235, "hole_polaron_mass_m_e": null, "mean_longitudinal_polar_phonon_meV": 44}, "ground_state": {"method": "r²SCAN", "program": "dft", "energy_above_hull_meV_per_atom": 0, "magnetic_order": "none"}, "notes_on_the_results": {"notes": ["ε∞ is 3.88 and ε₀ is 10.7, and 1/ε∞ − 1/ε₀, as a mean over directions, is 0.163. The longitudinal polar modes that screen most lie between 22 and 98 meV. One mean stands for them only roughly.", "Electrons, at a point near k = (0.27, 0, 0): the conductivity mass is 0.83, and α uses ⟨√m⟩² = 0.75. Summed over the polar modes, α is 2.62, and with a mean phonon of 44 meV the length √(ħ/2mω) is 10.7 Å. The polaron is bound by 120 meV, and its mass is 1.4.", "Holes, at the zone-boundary point k = (0, 0.5, 0): the conductivity mass is 2.9, and α uses ⟨√m⟩² = 2.7, over 2 bands. Summed over the polar modes, α is 4.94, and with a mean phonon of 44 meV the length √(ħ/2mω) is 5.7 Å. The polaron is bound by 235 meV, and its mass is 12. The bands' mixing, which is left out, would make the polaron heavier. By direction and band, the masses run from about 1.1 to 4.4 or more, so one mass stands for them only roughly. So heavy a carrier, with so short a length, may really be a small polaron, which this model doesn't describe. The band is no ellipsoid, and by a rough estimate its warping could change the polaron's mass by over a fifth. So the polaron's mass counts as no value. Another valley at the zone-boundary point k = (0.5, 0, 0.5), 0.08 eV further from the gap, is left out.", "Each band within 0.12 eV of an edge is calculated out to 0.4 Å⁻¹ from it, and interpolated smoothly between the calculated directions. The conductivity mass is from the carriers' mean squared speed in those bands, by Boltzmann's weights. Their kT is set to two fifths of the phonons' energy, so that a parabolic band's current would be carried at that energy.", "For the coupling and the range of masses, a band is taken as a parabola in each direction, which understates α and the polaron's mass where it flattens further out. Where it doesn't reach the phonons' energy, the parabola is fitted where it comes nearest to that, and is rough. In the coupling, a split-off band counts by its Boltzmann factor at 300 K, or is left out if it's over 0.04 eV away and flat in some direction. A polaron's mass is the conductivity mass times the factor that Feynman's whole solution gives for the ellipsoid that best fits its band."]}, "run_times": {"this_property": ["r²SCAN DFPT Γ-point phonons, permittivity and Born charges with their ground state (20 atoms, 36 k-points, further k-points of its own for the field's response): 48 s on 16 vCPUs (AMD EPYC).", "r²SCAN single point with band energies, 2 runs (20 atoms, 36 k-points): 9 s (bands at 56 k-points) and 14 s (bands at 99 k-points) on 16 vCPUs (AMD EPYC).", "r²SCAN single point with band energies, 4 runs (20 atoms, 36 k-points): from 11 s to 20 s (both of those: bands at 11 k-points) on 4 vCPUs (AMD EPYC), summing to 56 s.", "Together these used 23 vCPU-minutes."]}}